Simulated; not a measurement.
{"reaction": "WF3(OH)3 → WF3(OH)2 + OH", "what": "Loss of OH from trifluorotrihydroxotungsten as a radical, in the gas", "ligands": {"OH": "hydroxo"}, "about": "Each species is calculated as one uncharged molecule in vacuum, in its lowest form found, whatever its form in a real solid, liquid or vapour. Molecules are chosen to fill series, and some have never been made.", "series": ["Loss of OH from W(OH)ₙF₆₋ₙ as a radical, in the gas"], "method": {"program": "The DFT code, in Gaussian basis sets, with all electrons and scalar relativity (X2C).", "structures": "Shapes, conformers and spins were searched with the learned potential OrbMol-v2. The lowest few of each spin were then relaxed in PBE0-D3(BJ), which also gave the harmonic vibrations. That used x2c-TZVPPall on C and H, and the energies' basis on other atoms.", "energies": "Single points on those structures, each with a search for lower electronic states, in x2c-TZVPPall (quadruple zeta from K on) with added diffuse functions, and with no counterpoise correction. Open shells are unrestricted, and so is a singlet where that lowers it. Each species has the spin that is lowest in ωB97M-V, which is the main method. ωB97M(2) is a double hybrid. Its second-order term can fail badly for a partly filled d shell, above all in the first row.", "CCSD(T)": "On restricted Hartree–Fock orbitals, in x2c-TZVPPall, plus MP2's change on going to x2c-QZVPPall with added diffuse functions. Hf to Hg instead have cc-pwCVTZ-PP and cc-pwCVQZ-PP, with core potentials. The valence is correlated, with any shells just under it, and the rest is frozen. It isn't extrapolated to a complete basis.", "thermal_terms": "An ideal gas at 1 bar, of rigid rotors with PBE0-D3(BJ)'s unscaled harmonic vibrations. The entropy of modes under about 100 cm⁻¹ is damped by Grimme's formula. Only one conformer counts, so entropies and free energies of floppy molecules are rough. All the methods share these terms, and the spin–orbit shift.", "charges_and_bond_orders": "Intrinsic charges and spin populations come from the DFT code's own form of intrinsic atomic orbitals, and bond orders are Wiberg–Mayer indices in similar orbitals.", "spin_orbit_coupling": "Its shift is that of self-consistent two-component PBE0, in a triple-zeta basis with spin–orbit core potentials on heavy atoms. A light degenerate radical has its first-order lowering instead, and a free F, Cl or Br atom has its hydride's shift plus that lowering (an atom's from the DFT code's built-in PBE atom)."}, "check_against_measurements": "This reaction counts as unchecked, as the check had too few cases like it. On 30 measured transition metals' bond enthalpies (nearly all to F, Cl or methyl, and none of them to Zr or Hf), ωB97M-V is off by a mean of 18 kJ/mol (4.8%), and passes the marks that were set beforehand.", "check_of_the_search": "Of 139 random reactions that were searched again, with 2.5 times the effort and other random starts, 0 of 263 species and 2 of 32 saddles came out over 4 kJ/mol lower. The largest fall in a barrier was 41 kJ/mol (13%). The reaction enthalpies moved by a mean of 0.1 kJ/mol (0.04%). That leaves out 1 whose repeat hadn't ended.", "products_less_reactants": {"enthalpy_at_298_K_kJ_per_mol": {"ωB97M-V": 349.8, "PBE0-D3(BJ)": 355.5, "r²SCAN-D4": 385.8, "ωB97M(2)": 364.9, "CCSD(T)": 363.1}, "agreement": "The 5 values agree on its sign. They span 36 kJ/mol, or 10% of ωB97M-V's.", "its_parts_kJ_per_mol": {"ωB97M-V electronic energy": 364.6, "spin–orbit shift": -6.4, "PBE0-D3(BJ) zero-point energy": -13.9, "heating to 298 K": 5.4}, "PBE0-D3(BJ)_entropy_at_298_K_J_per_mol_K": 171, "ωB97M-V_Gibbs_energy_at_1_bar_kJ_per_mol": {"298 K": 299, "500 K": 265, "700 K": 231}, "D3(BJ)_dispersion's_part_of_PBE0's_value_kJ_per_mol": 5.0}, "the_broken_bond_in_PBE0-D3(BJ)": {"ligand": "OH", "distances_Å": {"W–O": 1.862}, "bond_order": 1.01, "relaxed_force_constant_N_per_m": 411, "ligand's_intrinsic_charge_e": -0.27, "ligand's_Bader_charge_e": -0.48, "electronic_energy_to_part_the_unrelaxed_fragments_kJ_per_mol": 507, "their_relaxation_afterwards_kJ_per_mol": {"the rest": -136, "the ligand": 0}}, "ceilings_on_the_rate": {"method": "A rough ceiling, as no path was searched: the equilibrium constant, times the rate at which the two products would rejoin if every collision of hard spheres 5 Å across did so, and at most kT/h. A barrier to rejoining, a change of spin or the need to line up makes the real rate lower, perhaps by powers of ten. It's the forward rate alone, in the high-pressure limit, so a small molecule at a reactor's pressure can be far slower, and a surface far faster. The rates aren't checked against measurements, and an error of 10 kJ/mol changes one 8-fold at 300 °C. The methods share their entropies, whose error can be tenfold too, and isn't in the spread.", "200 °C": {"log10_of_the_rate_per_s": {"ωB97M-V": -19.7, "PBE0-D3(BJ)": -20.4, "r²SCAN-D4": -23.7, "ωB97M(2)": -21.4, "CCSD(T)": -21.2}, "spread_across_methods_in_powers_of_ten": 4.0, "in_ωB97M-V": {"set_by": "the products' parting", "ΔH_kJ_per_mol": 349, "log10_of_the_prefactor_of_exp(−ΔH/RT)_per_s": 18.8}}, "300 °C": {"log10_of_the_rate_per_s": {"ωB97M-V": -13.1, "PBE0-D3(BJ)": -13.6, "r²SCAN-D4": -16.3, "ωB97M(2)": -14.4, "CCSD(T)": -14.3}, "spread_across_methods_in_powers_of_ten": 3.3, "in_ωB97M-V": {"set_by": "the products' parting", "ΔH_kJ_per_mol": 348, "log10_of_the_prefactor_of_exp(−ΔH/RT)_per_s": 18.7}}, "400 °C": {"log10_of_the_rate_per_s": {"ωB97M-V": -8.4, "PBE0-D3(BJ)": -8.8, "r²SCAN-D4": -11.2, "ωB97M(2)": -9.6, "CCSD(T)": -9.4}, "spread_across_methods_in_powers_of_ten": 2.8, "in_ωB97M-V": {"set_by": "the products' parting", "ΔH_kJ_per_mol": 347, "log10_of_the_prefactor_of_exp(−ΔH/RT)_per_s": 18.5}}}, "species": [{"species": "WF3(OH)3", "name": "trifluorotrihydroxotungsten", "formula": "H3F3O3W", "spin": "singlet", "starts_relaxed": {"by the learned potential": 32, "by DFT, until clearly higher": 3}, "in_PBE0-D3(BJ)": {"bonds_to_the_centre": [{"ligand": "F", "count": 3, "distances_Å": {"W–F": 1.874}, "bond_order": 0.7, "relaxed_force_constant_N_per_m": 392, "ligand's_intrinsic_charge_e": -0.49}, {"ligand": "OH", "count": 3, "distances_Å": {"W–O": 1.862}, "bond_order": 1.01, "relaxed_force_constant_N_per_m": 411, "ligand's_intrinsic_charge_e": -0.27}], "angles_degrees": {"F–W–F": [86], "F–W–O": [84, 99, 168], "O–W–O": [92]}, "centre's_charge_e": {"intrinsic": 2.28, "Bader": 3.4}, "dipole_moment_D": 2.2, "highest_filled_level_eV": -10.25, "orbital_gap_eV": 7.13, "zero_point_energy_kJ_per_mol": 127.7, "entropy_at_298_K_J_per_mol_K": 390, "strongest_harmonic_infrared_bands_[cm⁻¹,km/mol]": [[468, 152], [644, 690], [684, 544], [766, 180], [3895, 674]], "atoms_Å": "W 0.000 0.000 0.000; F -1.330 -0.219 -1.302; F 1.202 -0.009 -1.437; F -0.171 1.834 -0.344; O 1.163 0.559 1.342; H 1.289 1.479 1.584; O 0.514 -1.779 0.186; H 1.227 -2.181 -0.316; O -1.412 -0.199 1.198; H -2.301 -0.445 0.932"}}, {"species": "WF3(OH)2", "name": "trifluorodihydroxotungsten", "formula": "H2F3O2W", "spin": "doublet", "⟨S²⟩_in_ωB97M-V": 0.752, "starts_relaxed": {"by the learned potential": 32, "by DFT, until clearly higher": 7}, "in_PBE0-D3(BJ)": {"bonds_to_the_centre": [{"ligand": "F", "count": 2, "distances_Å": {"W–F": 1.894}, "bond_order": 0.71, "relaxed_force_constant_N_per_m": 411, "ligand's_intrinsic_charge_e": -0.52}, {"ligand": "F", "count": 1, "distances_Å": {"W–F": 1.824}, "bond_order": 0.82, "relaxed_force_constant_N_per_m": 508, "ligand's_intrinsic_charge_e": -0.43}, {"ligand": "OH", "count": 2, "distances_Å": {"W–O": 1.861}, "bond_order": 1.02, "relaxed_force_constant_N_per_m": 459, "ligand's_intrinsic_charge_e": -0.31}], "angles_degrees": {"F–W–F": [93, 175], "F–W–O": [87, 90, 124], "O–W–O": [112]}, "centre's_charge_e": {"intrinsic": 2.1, "Bader": 2.97}, "centre's_intrinsic_spin_population": 0.87, "dipole_moment_D": 1.06, "highest_filled_level_eV": -6.37, "orbital_gap_eV": 3.21, "zero_point_energy_kJ_per_mol": 91.2, "entropy_at_298_K_J_per_mol_K": 378, "strongest_harmonic_infrared_bands_[cm⁻¹,km/mol]": [[535, 176], [632, 230], [714, 271], [864, 201], [3789, 189]], "atoms_Å": "W 0.000 0.000 0.000; F 0.149 -1.231 -1.432; F -0.276 1.315 1.336; F 1.295 -0.842 0.971; O -1.817 -0.379 0.146; H -2.308 0.207 0.735; O 0.346 1.335 -1.251; H 0.403 1.030 -2.165"}}, {"species": "OH", "name": "hydroxyl radical", "formula": "HO", "smiles": "[OH]", "spin": "doublet", "⟨S²⟩_in_ωB97M-V": 0.753}], "run_times": ["search over shapes, conformers and spins, with the learned potential OrbMol-v2, 3 runs (2 to 10 atoms): 14 to 58 s each on 4 vCPUs (AMD EPYC, Intel Xeon).", "PBE0-D3(BJ) relaxations and vibrations, in the DFT code (10 atoms): 318 s on 8 vCPUs (AMD EPYC).", "single points in four functionals, with PBE0's charges and bond orders, in the DFT code (10 atoms): 100 s on 8 vCPUs (AMD EPYC).", "PBE0-D3(BJ) relaxations and vibrations, in the DFT code, 2 runs (2 to 8 atoms): 5 to 2,306 s each on 4 vCPUs (AMD EPYC).", "single points in four functionals, with PBE0's charges and bond orders, in the DFT code, 2 runs (2 to 8 atoms): 8 to 221 s each on 4 vCPUs (AMD EPYC).", "PBE0 single points without and with spin–orbit coupling, in the DFT code, 3 runs (2 to 10 atoms): 4 to 60 s each on 4 vCPUs (AMD EPYC).", "CCSD(T) in a triple-zeta basis, and MP2 in a quadruple-zeta one, in the DFT code, 2 runs (8 to 10 atoms): 158 to 684 s each on 16 vCPUs (AMD EPYC).", "CCSD(T) in a triple-zeta basis, and MP2 in a quadruple-zeta one, in the DFT code (2 atoms): 3 s on 4 vCPUs (AMD EPYC).", "PBE0-D3(BJ) single points of the two unrelaxed fragments, in the DFT code (8 atoms): 19 s on 4 vCPUs (AMD EPYC)."]}